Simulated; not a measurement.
{"formula": "C12H10F3N3O", "space_group": "P-1", "property": "electric field gradients and quadrupole couplings", "method": {"name": "r²SCAN+rVV10", "program": "dft", "known_error": "In our tests on 74 crystals, 83 quadrupole couplings of various elements lay typically 10% from the measured ones, and within 25% four times in five, though small ones can be far off."}, "notes": ["The gradients are for atoms at rest. Vzz is the tensor's principal value of largest size. A coupling is the size of eQVzz/h, for the isotope's tabulated quadrupole moment Q (Stone, IAEA, INDC(NDS)-0833, 2021). A site's number counts its element's sites in the structure's order.", "Our tests had no ²H, and no ¹⁴N in a molecule. Where water or a CH₃, NH₃ or NH₄ group turns, a measured coupling is an average, and can be far smaller.", "The remaining notes are on the crystal's structure and ground state.", "In a crystal of molecules, the gap in r²SCAN+rVV10 was typically 35 to 45% narrower than by G₀W₀ in our tests."], "caution": "Some of these results are doubtful; see the notes after them.", "structure": {"cell": {"a": 6.674, "b": 8.368, "c": 11.253, "alpha": 110.96, "beta": 90.88, "gamma": 103.49}, "sites": [["C", "2i", 0.0106, 0.1964, 0.1338], ["C", "2i", 0.1999, 0.8998, 0.8649], ["C", "2i", 0.2254, 0.3529, 0.4591], ["C", "2i", 0.2358, 0.3261, 0.5737], ["C", "2i", 0.2457, 0.679, 0.1027], ["C", "2i", 0.248, 0.5224, 0.4583], ["C", "2i", 0.2633, 0.8309, 0.2283], ["C", "2i", 0.2709, 0.4736, 0.6863], ["C", "2i", 0.2835, 0.67, 0.5718], ["C", "2i", 0.2957, 0.4848, 0.8194], ["C", "2i", 0.2966, 0.6437, 0.6861], ["C", "2i", 0.3443, 0.7757, 0.8212], ["H", "2i", 0.0892, 0.6497, 0.0567], ["H", "2i", 0.2012, 0.2417, 0.3691], ["H", "2i", 0.2013, 0.9768, 0.8041], ["H", "2i", 0.2188, 0.1953, 0.5762], ["H", "2i", 0.2384, 0.5388, 0.3674], ["H", "2i", 0.2571, 0.995, 0.9619], ["H", "2i", 0.2639, 0.5639, 0.1222], ["H", "2i", 0.3028, 0.8011, 0.5695], ["H", "2i", 0.5025, 0.8598, 0.8374], ["H", "2i", 0.4696, 0.3029, 0.9622], ["O", "2i", 0.2882, 0.3664, 0.8608], ["N", "2i", 0.1768, 0.2734, 0.1305], ["N", "2i", 0.3299, 0.661, 0.8938], ["N", "2i", 0.3988, 0.7337, 0.0239], ["F", "2i", 0.1467, 0.7816, 0.3116], ["F", "2i", 0.2002, 0.9656, 0.2134], ["F", "2i", 0.4595, 0.8999, 0.286]], "relaxed_in": "r²SCAN+rVV10", "starting_structure": "a measured one from the Crystallography Open Database"}, "values": {"sites": {"C1": {"Vzz_1e21_V_per_m2": -3.92, "asymmetry": 0.02}, "C2": {"Vzz_1e21_V_per_m2": 2.11, "asymmetry": 0.45}, "C3": {"Vzz_1e21_V_per_m2": 3.03, "asymmetry": 0.03}, "C4": {"Vzz_1e21_V_per_m2": 3.0, "asymmetry": 0.14}, "C5": {"Vzz_1e21_V_per_m2": 2.2, "asymmetry": 0.95}, "C6": {"Vzz_1e21_V_per_m2": 3.27, "asymmetry": 0.04}, "C7": {"Vzz_1e21_V_per_m2": -4.6, "asymmetry": 0.02}, "C8": {"Vzz_1e21_V_per_m2": 2.21, "asymmetry": 0.56}, "C9": {"Vzz_1e21_V_per_m2": 2.68, "asymmetry": 0.14}, "C10": {"Vzz_1e21_V_per_m2": 3.33, "asymmetry": 0.62}, "C11": {"Vzz_1e21_V_per_m2": 2.56, "asymmetry": 0.63}, "C12": {"Vzz_1e21_V_per_m2": 2.4, "asymmetry": 0.74}, "H1": {"Vzz_1e21_V_per_m2": 2.65, "asymmetry": 0.05, "isotope": "2H", "quadrupole_coupling_size_MHz": 0.183, "highest_NQR_line_MHz": 0.139}, "H2": {"Vzz_1e21_V_per_m2": 2.9, "asymmetry": 0.05, "isotope": "2H", "quadrupole_coupling_size_MHz": 0.201, "highest_NQR_line_MHz": 0.153}, "H3": {"Vzz_1e21_V_per_m2": 2.68, "asymmetry": 0.04, "isotope": "2H", "quadrupole_coupling_size_MHz": 0.185, "highest_NQR_line_MHz": 0.141}, "H4": {"Vzz_1e21_V_per_m2": 2.9, "asymmetry": 0.05, "isotope": "2H", "quadrupole_coupling_size_MHz": 0.2, "highest_NQR_line_MHz": 0.153}, "H5": {"Vzz_1e21_V_per_m2": 2.89, "asymmetry": 0.05, "isotope": "2H", "quadrupole_coupling_size_MHz": 0.2, "highest_NQR_line_MHz": 0.153}, "H6": {"Vzz_1e21_V_per_m2": 2.68, "asymmetry": 0.04, "isotope": "2H", "quadrupole_coupling_size_MHz": 0.185, "highest_NQR_line_MHz": 0.141}, "H7": {"Vzz_1e21_V_per_m2": 2.57, "asymmetry": 0.05, "isotope": "2H", "quadrupole_coupling_size_MHz": 0.178, "highest_NQR_line_MHz": 0.136}, "H8": {"Vzz_1e21_V_per_m2": 2.89, "asymmetry": 0.06, "isotope": "2H", "quadrupole_coupling_size_MHz": 0.2, "highest_NQR_line_MHz": 0.153}, "H9": {"Vzz_1e21_V_per_m2": 2.62, "asymmetry": 0.04, "isotope": "2H", "quadrupole_coupling_size_MHz": 0.181, "highest_NQR_line_MHz": 0.137}, "H10": {"Vzz_1e21_V_per_m2": 3.09, "asymmetry": 0.19, "isotope": "2H", "quadrupole_coupling_size_MHz": 0.214, "highest_NQR_line_MHz": 0.17}, "O": {"Vzz_1e21_V_per_m2": -14.1, "asymmetry": 0.36, "isotope": "17O", "quadrupole_coupling_size_MHz": 8.71, "highest_NQR_line_MHz": 2.55}, "N1": {"Vzz_1e21_V_per_m2": -7.95, "asymmetry": 0.07, "Vzz_axis": "towards a neighbouring C", "isotope": "14N", "quadrupole_coupling_size_MHz": 3.93, "highest_NQR_line_MHz": 3.02}, "N2": {"Vzz_1e21_V_per_m2": -11.2, "asymmetry": 0.44, "Vzz_axis": "at 83° to its shortest bond (to C)", "isotope": "14N", "quadrupole_coupling_size_MHz": 5.55, "highest_NQR_line_MHz": 4.77}, "N3": {"Vzz_1e21_V_per_m2": -13.3, "asymmetry": 0.6, "Vzz_axis": "at 62° to the line to its nearest atom, an H", "isotope": "14N", "quadrupole_coupling_size_MHz": 6.56, "highest_NQR_line_MHz": 5.9}, "F1": {"Vzz_1e21_V_per_m2": 27.0, "asymmetry": 0.02}, "F2": {"Vzz_1e21_V_per_m2": 26.8, "asymmetry": 0.04}, "F3": {"Vzz_1e21_V_per_m2": 27.1, "asymmetry": 0.05}}}, "ground_state": {"method": "r²SCAN+rVV10", "program": "dft", "energy_above_hull_meV_per_atom": 321, "magnetic_order": "none"}, "notes_on_the_results": {"notes": ["By Löwdin's projections, N1's p orbital along the axis of Vzz holds 1.49 electrons, and the two across it 1.12 each on average; N2's p orbital along the axis of Vzz holds 1.62 electrons, and the two across it 1.12 each on average; N3's p orbital along the axis of Vzz holds 1.76 electrons, and the two across it 1.12 each on average. These counts move charge from anions to cations, so they compare only between sites with like neighbours, and to about 0.03 electron. In our tests such counts followed large changes of a gradient, but not always those of about 10%.", "Where the asymmetry is near 1, Vzz's sign and axis say little.", "The remaining notes are on the crystal's structure and ground state.", "Its volume ends 6% smaller than in the measured structure from which it began. The calculation leaves out thermal and zero-point expansion."]}, "run_times": {"this_property": ["r²SCAN+rVV10 single point with electric field gradients (58 atoms, 72 k-points): 26 s on 16 vCPUs (AMD EPYC).", "r²SCAN+rVV10 single point (58 atoms, 72 k-points): 45 s on 16 vCPUs (AMD EPYC).", "Together these used 19 vCPU-minutes."]}}